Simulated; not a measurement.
{"formula": "CaYBiSe4", "space_group": "P2/m", "property": "Seebeck coefficient against doping and temperature", "of": {"carriers": "holes"}, "method": {"name": "Boltzmann equation at a constant relaxation time, on HSE06's bands with spin–orbit coupling, as our own script fitted them to its levels and r²SCAN's", "program": "The DFT code and BoltzTraP2 26.3.1", "known_error": "In our only tests with gaps over 1 eV in r²SCAN, on three oxides and TiCoSb, whose gaps reach 2.2 eV, it fell short of all 14 measured coefficients, typically by a third."}, "notes": ["BoltzTraP2 interpolated the bands from 523 k-points that symmetry leaves distinct, and misses further points near the edges by about 1 meV.", "Each mass is that of one parabolic band with as many holes and the same conductivity or Seebeck coefficient.", "The values without an axis are for grains of all orientations side by side. In so low a symmetry the axes are the conductivity's principal ones, which are found anew at each doping and temperature.", "While one sign of carrier conducts, the coefficient depends on how the relaxation time changes with energy, and not on its length. The second set of values has scattering in proportion to the density of states, which in doped crystals missed measurements by more, nearly always falling short, and sometimes had the wrong sign.", "The highest power factor is sought among the dopings of 10¹⁷ to 10²¹ per cm³ that give the coefficient the carriers' own sign, and leave the Fermi level within 0.5 eV of the gap.", "Doping only moves the Fermi level in the static crystal's bands, which is crude at 10²¹ per cm³. Phonon drag and polarons are left out, and whether the crystal can be so doped or so heated isn't calculated."], "caution": "Some of these results are doubtful; see the notes after them.", "structure": {"cell": {"a": 7.087, "b": 4.145, "c": 7.121, "beta": 108.45}, "sites": [["Ca", "1a", 0, 0, 0], ["Y", "1g", 0.5, 0, 0.5], ["Bi", "1f", 0, 0.5, 0.5], ["Se", "2m", 0.2541, 0, 0.7457], ["Se", "2n", 0.262, 0.5, 0.2529]], "relaxed_in": "r²SCAN+rVV10", "starting_structure": "a calculated one, made by putting other elements into a structure from the Materials Project or the Crystallography Open Database and relaxing it with the learned potential PET-OMat"}, "values": {"net_doping_per_cm3": [1e+18, 1e+19, 1e+20, 1e+21], "seebeck_coefficient_microvolt_per_K": {"300 K": [444, 261, 161, 78], "600 K": [645, 450, 273, 121], "900 K": [719, 521, 328, 146]}, "seebeck_coefficient_with_scattering_by_density_of_states_microvolt_per_K": {"300 K": [350, 162, 12, 34], "600 K": [485, 289, 112, 49], "900 K": [577, 380, 193, 77]}, "seebeck_coefficient_by_axis_microvolt_per_K": {"best conducting": {"300 K": [430, 244, 127, 77], "600 K": [614, 419, 248, 119], "900 K": [703, 505, 315, 145]}, "second": {"300 K": [444, 262, 234, 81], "600 K": [701, 504, 314, 127], "900 K": [745, 547, 349, 153]}, "third": {"300 K": [500, 326, 165, 74], "600 K": [644, 448, 270, 114], "900 K": [712, 514, 320, 137]}}, "conductivity_over_relaxation_time_1e18_per_ohm_m_s": {"300 K": [0.061, 0.59, 4.8, 34], "600 K": [0.042, 0.41, 3.8, 30], "900 K": [0.033, 0.33, 3.2, 27]}, "conductivity_over_relaxation_time_by_axis_1e18_per_ohm_m_s": {"best conducting": {"300 K": [0.11, 1.1, 7.7, 39], "600 K": [0.062, 0.61, 5.3, 37], "900 K": [0.044, 0.44, 4.2, 33]}, "second": {"300 K": [0.042, 0.41, 3.4, 39], "600 K": [0.034, 0.34, 3.5, 34], "900 K": [0.032, 0.32, 3.2, 30]}, "third": {"300 K": [0.028, 0.28, 3.3, 23], "600 K": [0.029, 0.29, 2.7, 20], "900 K": [0.022, 0.22, 2.2, 18]}}, "undoped_seebeck_coefficient_microvolt_per_K": {"900 K": -222}, "undoped_seebeck_coefficient_with_scattering_by_density_of_states_microvolt_per_K": {"900 K": -440}, "undoped_seebeck_coefficient_by_axis_microvolt_per_K": {"best conducting": {"900 K": -480}, "second": {"900 K": -370}, "third": {"900 K": 950}}, "undoped_conductivity_over_relaxation_time_1e18_per_ohm_m_s": {"900 K": 0.00035}, "undoped_conductivity_over_relaxation_time_by_axis_1e18_per_ohm_m_s": {"best conducting": {"900 K": 0.00049}, "second": {"900 K": 0.00039}, "third": {"900 K": 0.00016}}, "undoped_carriers_of_each_sign_per_cm3": {"900 K": 4000000000000000.0}, "fermi_level_below_the_valence_band_top_eV": {"300 K": [-0.06, 0.01, 0.09, 0.21], "600 K": [-0.22, -0.1, 0.03, 0.19], "900 K": [-0.41, -0.23, -0.05, 0.17]}, "conductivity_mass_in_electron_masses": {"300 K": [0.46, 0.48, 0.58, 0.83], "600 K": [0.68, 0.68, 0.73, 0.93], "900 K": [0.86, 0.86, 0.88, 1.0]}, "seebeck_mass_in_electron_masses": {"300 K": [0.68, 0.74, 1.5, 2.7], "600 K": [1.6, 1.7, 1.9, 2.3], "900 K": [1.9, 1.9, 2.0, 2.0]}, "highest_power_factor_over_relaxation_time_1e10_W_per_m_K2_s": {"300 K": 23, "600 K": 48, "900 K": 60}, "doping_at_that_power_factor_per_cm3": {"300 K": 5e+20, "600 K": 6e+20, "900 K": 7e+20}, "seebeck_coefficient_at_that_power_factor_microvolt_per_K": {"300 K": 107, "600 K": 153, "900 K": 176}, "gap_of_these_bands_eV": 1.64}, "ground_state": {"method": "r²SCAN+rVV10", "program": "dft", "energy_above_hull_meV_per_atom": 26, "magnetic_order": "none"}, "notes_on_the_results": {"notes": ["The bands are r²SCAN's, corrected by a fit to HSE06's own levels at 55 k-points. Near the edges the fit misses a point that is left out of it by about 4 meV, on average.", "The bands have a gap of 1.64 eV, against a gap of 1.27 eV in r²SCAN with spin–orbit coupling.", "Within 0.3 eV of their top, the valence bands have maxima at the zone-boundary point k = (0, 0.5, 0) (one valley) and at a point near k = (0.28, 0.17, 0.22) (4 valleys, 0.12 eV lower). Here k is in the reciprocal axes of the conventional cell. Valleys with a barrier of under 15 meV between them count as one.", "The undoped values hang on the gap, and the coefficient above all on the assumption that electrons and holes have the same relaxation time. At 900 K they hold only for a perfect crystal, since a real one's defects can outnumber so few carriers. At 900 K the coefficient can be tens of μV/K off, since the sums count no state over 18 kT from the Fermi level. At 300 and 600 K the gap is too wide for the sums to give them.", "The remaining notes are on the crystal's structure and ground state.", "Spin–orbit coupling narrows the gap in r²SCAN+rVV10 little, if at all. In our tests on such compounds of Pb, Bi or Po, that gap was typically 20 to 30% narrower than HSE06's, which may itself be too wide."]}, "run_times": {"this_property": ["r²SCAN single point, 2 runs (7 atoms): 10 s (54 k-points) and 16 s (210 k-points) on 4 vCPUs (AMD EPYC).", "r²SCAN single point with band energies, 2 runs (7 atoms, 54 k-points): 11 s (bands at 34 k-points) and 23 s (bands at 115 k-points) on 4 vCPUs (AMD EPYC).", "r²SCAN+SOC single point with band energies, 7 runs (7 atoms, 54 k-points): from 7 s (bands at 10 k-points) to 48 s (bands at 109 k-points) on 16 vCPUs, summing to 2.9 min.", "Gaussian-process model of a hybrid's correction to the bands, 3 runs: 1 to 2 s each on 4 vCPUs (Intel Xeon), summing to 4 s.", "HSE06+SOC single point with band energies, 2 runs (7 atoms, 16 k-points, light settings): 81 s (bands at 25 k-points) and 2.7 min (bands at 20 k-points) on 16 vCPUs.", "BoltzTraP2, band interpolation and Boltzmann transport (7 atoms, 7 bands, 523 irreducible k-points): 5 s on 4 vCPUs (Intel Xeon).", "BoltzTraP2, band interpolation and search for valleys (7 atoms, 7 bands, 523 irreducible k-points): 4 s on 4 vCPUs (Intel Xeon).", "Together these used 1.9 vCPU-hours."]}}